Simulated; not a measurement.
{"step": "C2H5* + O* → CH3CH* + OH*", "face": "Ir(211)", "about": "Part of a network of reactions for the thermal atomic layer deposition of Ir on itself. The slab was cut from the crystal at rev-vdW-DF2's lattice (a = 3.859 Å), and is 8.5 Å thick, with its lowest 50% of atoms held. It has (111) terraces three atoms wide, between (100) steps. In rev-vdW-DF2's tests of this slab with Cl, CO and an adatom, a finer k-mesh than the energies' moved an energy of adsorption by up to 0.008 eV (0.4%), a wider cell (where the site was the same) by 0.009 eV (0.5%), and more held layers by 0.02 eV (1.2%), where the percentages are of those energies' mean size.", "method": "Plane-wave PAW DFT in our DFT code. rev-vdW-DF2 made the structures and vibrations, from starts that learned potentials proposed, and r²SCAN+rVV10, optB88-vdW and RPBE are single points on those structures. optB88-vdW is close kin to rev-vdW-DF2, so their agreement shows little, and RPBE has no dispersion, so it binds large fragments too weakly. A star marks what is adsorbed. Each fragment is alone in its cell on a clean face, where a film that grows is crowded and rough. Energies are electronic, with no zero-point energy unless they say so. The slab is Ir72, with its lowest 36 atoms held, in a cell of 1.09 nm² by 25 Å, with a dipole correction. Its k-mesh is 2×2 shifted for structures and 3×3 shifted for energies, which are extrapolated from a Gaussian smearing of 0.2 eV. Each energy had a search for lower electronic states. rev-vdW-DF2's also tested for a magnet, and the other methods have spin only where it found one. Wavenumbers are with the slab held still, so by the reduced mass the stretch of a bond to one of its atoms is too low, by up to about half where that atom is much the lighter. Reactants and products are each at their lowest found, and apart, from runs that aren't among those timed here. Atoms count as bonded within 1.22 times the sum of their covalent radii plus 0.1 Å, and hollows of different stacking aren't told apart.", "search": "The learned potential PET-MAD began 18 scans and 40 guesses with the bonds half made, and refined the lowest, which it also tried at 24 other places. Another learned potential climbed from 32 copies of the lowest tops. DFT tried 4 of the lowest paths, and a lower one may exist. Moves between sites and conformers are taken to be faster than the step. One calculator jumped between all these structures, which is the likely cause of any warning on its trajectory's energy.", "known_errors": ["Against 15 barriers of small molecules on Ru, Rh, Ir and NiAl, derived from measurements (three are those of functionals that match molecular beams, one of them RPBE), the mean absolute error was 0.41 eV (46% of the mean size) in rev-vdW-DF2, 0.50 (55%) in r²SCAN+rVV10, 0.35 (39%) in optB88-vdW and 0.16 (18%) in RPBE. On average rev-vdW-DF2 put the 7 from the gas 0.56 eV (77%) too low, the 5 splittings on the surface 0.29 eV (31%) too low and the 3 recombinations 0.28 eV (22%) too high. In rev-vdW-DF2, 29 differences between them of over 0.2 eV (0.87 on average) were 58% off, and 86% had the right sign. So rev-vdW-DF2 missed our pass mark (0.2 eV and 25%, with differences under 50% off and 85% right in sign). RPBE met it. Trends between faces are barely tested. No measured case had a halogen, a precursor or a large ligand, or was on Mo or a silicide.", "A random 162 steps were searched again on PET-MAD alone, about three times as hard and from another seed. In rev-vdW-DF2 its top was over 0.1 eV lower (about 14% of a typical barrier) in 24, and that much higher in 11. Only 10 of the lower ones were converged saddles that lead to the products, and those were at most 0.5 eV lower.", "As a test of the program alone, VASP made r²SCAN+rVV10 single points on the same structures for 1099 steps of smaller fragments without spin. Its barriers differed from our DFT code's by a mean 0.004 eV (0.6% of their mean size), and by at most 0.03."], "outcome": "The top is a saddle that was converged on DFT's forces, with a negative curvature along its mode. DFT relaxations from its two sides gave the structures before and after it. Those could stop at 0.05 eV/Å, so either may be a shelf and no true minimum.", "top_above_the_reactants_eV": {"rev-vdW-DF2": 1.54, "r²SCAN+rVV10": 1.74, "optB88-vdW": 1.51, "RPBE": 1.47, "range": "0.27 eV, 17% of their mean size (0.23 eV without RPBE)"}, "reaction_energy_eV": {"rev-vdW-DF2": -0.23, "r²SCAN+rVV10": -0.24, "optB88-vdW": -0.24, "RPBE": -0.25, "range": "0.02 eV, 8% of their mean size (0.01 eV without RPBE)", "signs": "agree"}, "rates": {"about": "By transition-state theory, at kT/h over the highest in free energy of the top and the two sides, with no tunnelling, diffusion or count of equivalent paths. Where two fragments meet, a constant is per site, and is to be multiplied by both coverages. The adsorbate's atoms vibrate harmonically on a rigid slab, with imaginary modes and those under 50 cm⁻¹ raised to that, which understates the entropy of what is loosely bound.", "°C": [200, 300, 400], "forward": {"rev-vdW-DF2_zero_point_change_to_the_top_eV": -0.12, "rev-vdW-DF2_prefactor_over_the_top_at_300_°C_per_s": "1.8e+13", "log10_rate_constant_per_s": {"rev-vdW-DF2": [-1.9, 0.8, 2.7], "r²SCAN+rVV10": [-4.1, -1.0, 1.2], "optB88-vdW": [-1.6, 1.1, 2.9], "RPBE": [-1.1, 1.4, 3.3], "range": [3.0, 2.4, 2.1], "range_without_RPBE": [2.5, 2.1, 1.7]}}, "backward": {"rev-vdW-DF2_zero_point_change_to_the_top_eV": -0.16, "rev-vdW-DF2_prefactor_over_the_top_at_300_°C_per_s": "8.6e+12", "log10_rate_constant_per_s": {"rev-vdW-DF2": [-4.3, -1.3, 0.9], "r²SCAN+rVV10": [-6.5, -3.1, -0.7], "optB88-vdW": [-4.0, -1.0, 1.1], "RPBE": [-3.7, -0.8, 1.3], "range": [2.8, 2.3, 2.0], "range_without_RPBE": [2.5, 2.1, 1.8]}}}, "in_rev-vdW-DF2": {"apart": {"C2H5*": "C to 2 Ir; H to 1 Ir", "O*": "O to 2 Ir", "CH3CH*": "C to 2 Ir", "OH*": "O to 2 Ir"}, "along_the_path": {"before": {"eV_against_the_top_on_the_structures_mesh": -0.82, "parting_C1–H3_Å": 1.1, "forming_H3–O8_Å": 2.91, "bonded": "C to 1 Ir; H to 1 Ir; O to 1 Ir"}, "top": {"eV_against_the_top_on_the_structures_mesh": 0.0, "parting_C1–H3_Å": 1.34, "forming_H3–O8_Å": 1.26, "bonded": "C to 1 Ir; O to 1 Ir"}, "after": {"eV_against_the_top_on_the_structures_mesh": -1.34, "parting_C1–H3_Å": 3.68, "forming_H3–O8_Å": 0.98, "bonded": "C to 2 Ir; O to 1 Ir"}}, "at_the_top": {"bonds_to_the_slab_Å": {"C1–Ir(s)": [1.99], "O8–Ir(s)": [1.82]}, "own_bonds_Å": {"C1–H2": 1.11, "C1–H3": 1.34, "C1–C4": 1.51, "C4–H5": 1.1, "C4–H6": 1.1, "C4–H7": 1.1, "H3–O8": 1.26}, "bader_charge_e": -0.55, "bader_charges_e": {"C1": -0.29, "H2": 0.04, "H3": 0.35, "C4": 0.03, "H5": 0.02, "H6": 0.02, "H7": 0.02, "O8": -0.74}, "work_function_eV": {"clean": 5.53, "with_it": 5.32}, "d_band_centre_of_the_bonded_atoms_when_clean_eV": -1.9, "largest_move_of_a_slab_atom_Å": 0.12, "wavenumbers_cm-1": "1470i 46 75 149 171 209 236 478 519 668 766 889 942 1015 1105 1143 1202 1333 1402 1411 2905 2919 2960 2998", "structure_Å": "C1 0.00 0.00 1.98; H2 -0.26 -0.82 2.67; H3 -1.08 0.80 2.03; C4 1.15 0.84 2.45; H5 1.00 1.14 3.50; H6 1.29 1.75 1.85; H7 2.10 0.27 2.40; O8 -2.08 1.55 1.86; Ir(s) -0.37 -0.48 0.08; Ir(s) -2.56 1.31 0.11"}}, "run_times": ["a search for a fragment's poses with the learned potential PET-MAD (79 atoms): 179 s on 16 vCPUs (AMD EPYC).", "a search for a step's saddles with the learned potential PET-MAD (80 atoms): 2,418 s on 16 vCPUs (Intel Xeon).", "rev-vdW-DF2 search for a saddle and its ends in our DFT code, with the learned potential PET-MAD choosing the steps, 2 runs (80 atoms): 561 to 1,017 s each on 16 vCPUs (AMD EPYC, Intel Xeon).", "rev-vdW-DF2 relaxation of a slab in our DFT code (72 atoms): 37 s on 16 vCPUs (AMD EPYC).", "rev-vdW-DF2 single point on a slab in our DFT code, with a search for lower electronic states, 3 runs (72 to 80 atoms): 23 to 849 s each on 16 vCPUs (AMD EPYC, Intel Xeon).", "r²SCAN+rVV10 single point on a slab in our DFT code, with a search for lower electronic states, 2 runs (72 to 80 atoms): 120 to 393 s each on 16 vCPUs (AMD EPYC, Intel Xeon).", "optB88-vdW single point on a slab in our DFT code, with a search for lower electronic states, 2 runs (72 to 80 atoms): 48 to 315 s each on 16 vCPUs (AMD EPYC, Intel Xeon).", "RPBE single point on a slab in our DFT code, with a search for lower electronic states, 2 runs (72 to 80 atoms): 37 to 64 s each on 16 vCPUs (AMD EPYC).", "searches for saddles and their ends with a learned potential, and not DFT (80 atoms): 19 s on one shared H100.", "rev-vdW-DF2 force constants of an adsorbate by finite differences in our DFT code, 2 runs (80 atoms): 504 to 1,120 s each on 16 vCPUs (AMD EPYC, Intel Xeon)."]}